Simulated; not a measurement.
{"formula": "Ce3Pd3Bi4", "space_group": "I-43d", "property": "magnetic moments under pressure", "method": {"name": "r²SCAN+rVV10, from cells of slightly less and more volume with the shape and atoms relaxed, at 0 K", "program": "dft", "known_error": "In our tests of r²SCAN on three strongly magnetic metals, the net moment's fall with pressure was within 12% of the measured one in two of them, but three times too small in YFe₂, and in 29 crystals whose d ln m/d ln V was 1 or more, another meta-GGA found no magnetic order in half, and typically differed by a factor of two in the rest."}, "notes": ["The values leave out spin–orbit coupling.", "The remaining notes are on the crystal's structure and ground state.", "r²SCAN leaves the 4f electron of trivalent Ce at the Fermi level, which can make an insulator a metal. A partly filled 4f shell has several states in r²SCAN, and a calculation can end in one that is up to 0.1 eV per atom above the lowest.", "r²SCAN+rVV10 can give a metal moments that are too large, or that the real one lacks, and can choose the wrong order."], "caution": "The crystal's structure or ground state is in some doubt; see the notes after the results.", "structure": {"cell": {"a": 10.039}, "sites": [["Ce", "12a", 0.375, 0, 0.25], ["Pd", "12b", 0.875, 0, 0.25], ["Bi", "16c", 0.0843, 0.0843, 0.0843]], "relaxed_in": "r²SCAN+rVV10", "starting_structure": "a calculated one from the Materials Project"}, "values": {"log_moment_slope_with_log_volume": 1.62, "hydrostatic_bulk_modulus_GPa": 73.8}, "ground_state": {"method": "r²SCAN+rVV10", "program": "dft", "energy_above_hull_meV_per_atom": 12, "magnetic_order": "ferrimagnetic", "kind_of_order_is_decided_in_this_method": false}, "notes_on_the_results": {"notes": ["With 2% less and more volume (steps of 0.02 in ln V), and the shape and atoms relaxed, in the same magnetic order, the pressure changes by +1.54 and −1.41 GPa, which is a bulk modulus of 73.8 GPa.", "The integral of the spin density's size, which is 0.30 μB per atom, changes by −3.02% when squeezed and by +3.45% when stretched, so d ln m/d ln V is 1.62. The net moment changes by −0.040 and +0.030 μB per formula unit.", "The remaining notes are on the crystal's structure and ground state.", "The magnetic order is undecided, since the lowest states are too close to rank with confidence.", "The magnetic order is in doubt, since the runs that ranked the orders may have filled the orbitals differently.", "In its magnetic order, a distortion shifts atoms by up to 0.01 Å, which is averaged out in the structure that is given."]}, "run_times": {"this_property": ["r²SCAN+rVV10 relaxation in a fixed cell, with its SCF unconverged, 4 runs (20 atoms, 192 k-points, spin-polarised): 23 to 27 min each on 16 vCPUs (AMD EPYC), summing to 1.7 h.", "r²SCAN+rVV10 relaxation in a fixed cell, 4 runs (20 atoms, 192 k-points, spin-polarised): from 44 min to 94 min (both of those: 4 steps) on 32 vCPUs, summing to 4.7 h.", "r²SCAN+rVV10 relaxation in a fixed cell, 5 runs (20 atoms, 192 k-points, spin-polarised): from 30 min to 44 min (both of those: 4 steps) on 16 vCPUs (AMD EPYC), summing to 3.1 h.", "Together these used 225 vCPU-hours."]}}